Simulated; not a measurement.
{"formula": "BaMnN3", "space_group": "Cmcm", "property": "relaxed structure and formation energy", "method": {"name": "r²SCAN", "program": "dft", "known_error": "On magnetic metals in our tests, it missed measured formation enthalpies by 0.08 eV per atom and volumes by 2% on average. Its competing phases and elements may have used any of our builds. Put on one zero, their energies agreed within 0.13 meV per atom in nine of ten, but about one magnetic run in fifty ended in another state."}, "notes": ["The hull is built from a list of measured and predicted phases of these elements, in the same method. Most of those were relaxed by a learned potential and then loosely by DFT, which in a few left the potential's cell as it was.", "In our tests the cohesive energies of 22 transition metals missed by 0.4 eV per atom on average, and a compound carries its elements' errors in proportion.", "A label such as N1 counts that element's sites, in the structure's order.", "The formation energy is relative to bcc Ba, antiferromagnetic δ-Mn (lower in r²SCAN than its usual form) and N₂ molecules.", "Our list of phases has no other structure of this formula, so none was compared.", "r²SCAN can give a metal moments that are too large, or that the real one lacks, and can choose the wrong order."], "caution": "Some of these results are doubtful; see the notes after them.", "structure": {"cell": {"a": 4.161, "b": 12.606, "c": 5.727}, "sites": [["Ba", "4c", 0, 0.3703, 0.25], ["Mn", "4c", 0, 0.0842, 0.25], ["N", "4a", 0, 0, 0], ["N", "8g", 0.1517, 0.6735, 0.25]], "relaxed_in": "r²SCAN", "before_relaxation": {"source": "a calculated one from the Alexandria database", "space_group": "Cmcm", "cell": {"a": 4.225, "b": 12.532, "c": 5.715}, "sites": [["Ba", "4c", 0, 0.3698, 0.25], ["Mn", "4c", 0, 0.0827, 0.25], ["N", "4a", 0, 0, 0], ["N", "8g", 0.1498, 0.6696, 0.25]]}}, "values": {"formation_energy_eV_per_atom": -0.647, "energy_above_hull_meV_per_atom": 9, "cohesive_energy_eV_per_atom": 4.57, "band_gap_eV": 0.0, "states_at_fermi_level_per_eV_per_atom": 0.18, "unenhanced_sommerfeld_coefficient_mJ_per_K2_per_mol_of_atoms": 0.42, "density_g_per_cm3": 5.18, "volume_Å3_per_atom": 15.02, "magnetic_order": "antiferromagnetic", "kind_of_order_is_decided_in_this_method": true, "net_moment_μB_per_formula_unit": 0.0, "dimensions_of_bonding": 3, "is_polar": false, "nearest_neighbours_Å": {"N–N": 1.26, "Mn–N": 1.78, "Ba–N": 2.87}, "neighbours": {"Ba": "10 N (2 at 2.87, 4 at 2.98 and 4 at 3.01 Å) [2 more N at 3.68 Å]", "Mn": "4 N (2 at 1.78 and 2 at 1.84 Å) [MnN₄ tetrahedron, angles 104 to 111°]", "N1": "2 Mn at 1.78 Å (180° apart) and 4 Ba at 3.01 Å", "N2": "1 N at 1.26 Å, 1 Mn at 1.84 Å (N–N–Mn 142°) and 3 Ba (1 at 2.87 and 2 at 2.98 Å)"}, "shortest_distances_of_other_pairs_Å": {"Ba–Mn": 3.41, "Mn–Mn": 3.56}, "lowest_mixture_of_other_formulas": [{"formula": "BaMnN2", "space_group": "Cmce", "share_of_atoms": 0.8, "formation_energy_eV_per_atom": -0.817, "structure_is_from": "the Materials Project"}, {"formula": "N2", "space_group": "Pa-3", "share_of_atoms": 0.2, "formation_energy_eV_per_atom": -0.016, "structure_is_from": "the Materials Project"}], "energy_above_that_mixture_meV_per_atom": 9}, "notes_on_the_results": {"notes": ["A learned potential took the relaxation's first steps, and DFT finished it. Its relaxation looked for no distortion of lower symmetry, except any that an order of spins or orbitals brings. A separate calculation of its harmonic phonons, in the same method, gave an imaginary mode. That may mean that the crystal would distort at 0 K, but in a metal or a magnet it can also be only an error of that calculation. These values are for the structure as given.", "The states at the Fermi level are averaged over about 0.1 eV. Its bands overlap so little that this average may be what gives it most of them, so they and the Sommerfeld coefficient are only rough.", "Through its 10 N, Ba shares edges with 10 Ba and 7 Mn, and corners with 4 Ba. Through its 4 N, Mn shares edges with 7 Ba, and corners with 2 Mn (Mn–N–Mn 180°).", "The relaxed crystal is itself among the listed phases, one from Alexandria.", "In its magnetic order, a distortion strains the crystal by up to 0.5% and shifts atoms by up to 0.02 Å, which is averaged out in the structure that is given.", "It has no gap, as the valence and conduction bands overlap, by at least 0.12 eV.", "Its bands, in r²SCAN, touch or overlap only slightly, and that functional can close a real gap."]}, "run_times": {"relaxation_and_ground_state": ["The learned potential PET-OMat, first guess at the structure, which DFT may not use (10 atoms): 8 s on 4 vCPUs (AMD EPYC).", "r²SCAN single point, 9 runs (10 atoms): from 7 s (72 k-points, spin-polarised) to 20 s (192 k-points, spin-polarised, light settings) on 4 vCPUs (AMD EPYC), summing to 2.0 min.", "r²SCAN single point, 14 runs (spin-polarised): from 8 s (20 atoms, 96 k-points, light settings) to 21 s (20 atoms, 288 k-points) on 16 vCPUs (AMD EPYC), summing to 2.6 min.", "r²SCAN relaxation, 6 runs (spin-polarised): from 14 s (10 atoms, 270 k-points, 6 steps) to 27 s (20 atoms, 140 k-points, 4 steps) on 16 vCPUs (AMD EPYC), summing to 1.9 min.", "r²SCAN single point with band energies, 3 runs (20 atoms, 288 k-points, spin-polarised): from 21 s (bands at 45 k-points) to 49 s (bands at 236 k-points) on 16 vCPUs (AMD EPYC), summing to 92 s.", "Together these used 1.8 vCPU-hours."]}}